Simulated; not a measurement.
{"formula": "Cs2LiScI6", "space_group": "P-3m1", "property": "Seebeck coefficient against doping and temperature", "of": {"carriers": "holes"}, "method": {"name": "Boltzmann equation at a constant relaxation time, on r²SCAN's bands with spin–orbit coupling and without rVV10", "program": "The DFT code and BoltzTraP2 26.3.1", "known_error": "In our only tests with gaps over 1 eV in r²SCAN, on three oxides and TiCoSb, whose gaps reach 2.2 eV, it fell short of all 14 measured coefficients, typically by a third."}, "notes": ["BoltzTraP2 interpolated the bands from 59 k-points that symmetry leaves distinct, and misses further points near the edges by about 2 meV.", "Each mass is that of one parabolic band with as many holes and the same conductivity or Seebeck coefficient.", "The values without an axis are for grains of all orientations side by side.", "While one sign of carrier conducts, the coefficient depends on how the relaxation time changes with energy, and not on its length. The second set of values has scattering in proportion to the density of states, which in doped crystals missed measurements by more, nearly always falling short, and sometimes had the wrong sign.", "Doping only moves the Fermi level in the static crystal's bands, which is crude at 10²¹ per cm³. Phonon drag and polarons are left out, and whether the crystal can be so doped or so heated isn't calculated.", "The remaining notes are on the crystal's structure and ground state.", "The gap of a halide in r²SCAN+rVV10 is typically 25 to 35% too narrow, by our tests."], "caution": "Some of these results are doubtful; see the notes after them.", "structure": {"cell": {"a": 8.154, "c": 6.892}, "sites": [["Cs", "2d", "1/3", "2/3", 0.2553], ["Li", "1a", 0, 0, 0], ["Sc", "1b", 0, 0, 0.5], ["I", "6i", 0.166, 0.834, 0.7437]], "relaxed_in": "r²SCAN+rVV10", "starting_structure": "a calculated one from the Materials Cloud three-dimensional crystals database, as copied in the data set Massive Atomic Diversity"}, "values": {"net_doping_per_cm3": [1e+18, 1e+19, 1e+20, 1e+21], "seebeck_coefficient_microvolt_per_K": {"300 K": [592, 395, 208, 84], "600 K": [707, 509, 315, 144], "900 K": [765, 566, 370, 182]}, "seebeck_coefficient_with_scattering_by_density_of_states_microvolt_per_K": {"300 K": [517, 320, 137, 9], "600 K": [624, 426, 231, 68], "900 K": [691, 492, 296, 118]}, "seebeck_coefficient_by_axis_microvolt_per_K": {"a": {"300 K": [586, 389, 200, 70], "600 K": [695, 497, 303, 135], "900 K": [756, 558, 362, 177]}, "c": {"300 K": [662, 466, 289, 146], "600 K": [775, 577, 380, 181], "900 K": [800, 602, 403, 202]}}, "conductivity_over_relaxation_time_1e18_per_ohm_m_s": {"300 K": [0.024, 0.24, 2.2, 14], "600 K": [0.015, 0.15, 1.5, 12], "900 K": [0.011, 0.11, 1.1, 9.5]}, "conductivity_over_relaxation_time_by_axis_1e18_per_ohm_m_s": {"a": {"300 K": [0.033, 0.33, 3.0, 17], "600 K": [0.02, 0.19, 1.9, 14], "900 K": [0.014, 0.14, 1.3, 11]}, "c": {"300 K": [0.0055, 0.055, 0.56, 8.1], "600 K": [0.0068, 0.069, 0.69, 7.4], "900 K": [0.0064, 0.064, 0.64, 6.3]}}, "fermi_level_below_the_valence_band_top_eV": {"300 K": [-0.11, -0.05, 0.01, 0.12], "600 K": [-0.3, -0.18, -0.06, 0.08], "900 K": [-0.52, -0.34, -0.16, 0.04]}, "conductivity_mass_in_electron_masses": {"300 K": [1.2, 1.2, 1.3, 2.0], "600 K": [1.8, 1.8, 1.9, 2.4], "900 K": [2.5, 2.5, 2.5, 3.0]}, "seebeck_mass_in_electron_masses": {"300 K": [2.1, 2.2, 2.2, 3.0], "600 K": [2.6, 2.6, 2.7, 2.9], "900 K": [2.7, 2.7, 2.7, 2.7]}, "highest_power_factor_over_relaxation_time_1e10_W_per_m_K2_s": {"300 K": 10, "600 K": 25, "900 K": 32}, "doping_at_that_power_factor_per_cm3": {"300 K": 3e+20, "600 K": 8e+20, "900 K": 1e+21}, "seebeck_coefficient_at_that_power_factor_microvolt_per_K": {"300 K": 137, "600 K": 159, "900 K": 182}, "gap_of_these_bands_eV": 2.39}, "ground_state": {"method": "r²SCAN+rVV10", "program": "dft", "energy_above_hull_meV_per_atom": 0, "magnetic_order": "none"}, "notes_on_the_results": {"notes": ["The bands have a gap of 2.39 eV, against a gap of 2.49 eV without spin–orbit coupling.", "Within 0.3 eV of their top, the valence bands have maxima at a point near k = (0, 0, 0.25) (2 valleys), at Γ (one valley, 0.02 eV lower), at Γ (one valley, 0.11 eV lower), at A (one valley, 0.18 eV lower) and further off at other points. Here k is in the reciprocal axes of the conventional cell. Valleys with a barrier of under 15 meV between them count as one.", "The highest power factor is sought among the dopings of 10¹⁷ to 10²¹ per cm³ that give the coefficient the carriers' own sign, and leave the Fermi level within 0.5 eV of the gap. At 900 K it is still rising at one of those limits."]}, "run_times": {"this_property": ["r²SCAN single point, 2 runs (10 atoms): 11 s (36 k-points) and 15 s (150 k-points) on 4 vCPUs (AMD EPYC).", "r²SCAN single point with band energies, 2 runs (10 atoms, 36 k-points): 9 s (bands at 4 k-points) and 21 s (bands at 50 k-points) on 4 vCPUs (AMD EPYC).", "r²SCAN+SOC single point with band energies, 2 runs (10 atoms, 36 k-points): 14 s (bands at 24 k-points) and 30 s (bands at 59 k-points) on 16 vCPUs (AMD EPYC).", "BoltzTraP2, band interpolation and Boltzmann transport (10 atoms, 12 bands, 59 irreducible k-points): 3 s on 4 vCPUs (Intel Xeon).", "BoltzTraP2, band interpolation and search for valleys (10 atoms, 12 bands, 59 irreducible k-points): 2 s on 4 vCPUs (Intel Xeon).", "Together these used 16 vCPU-minutes."]}}